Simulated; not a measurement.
{"formula": "Mn3(P2O7)2", "space_group": "P1", "property": "band gap and magnetic moments under pressure", "method": {"name": "r²SCAN+U (U = 1.7 eV on Mn), from cells of slightly less and more volume with the shape and atoms relaxed, at 0 K", "program": "dft", "known_error": "In our tests of r²SCAN on nine mostly stiff crystals without moments, the gap's dE/d ln V was on average 1.0 eV from the measured one and its dE/dP 7 meV per GPa, though a soft crystal's error per GPa can be many times that, and those tests say nothing of a magnet's slopes."}, "notes": ["The remaining notes are on the crystal's structure and ground state.", "In our tests on oxides, the gap in r²SCAN with a U missed measured ones by 0.5 eV on average, and was about as often too wide as too narrow.", "r²SCAN+U can choose the wrong magnetic order, or give one to a crystal that really has none.", "With a U, an order of the d orbitals can distort a crystal far more than it really does."], "caution": "Some of these results are doubtful; see the notes after them.", "structure": {"cell": {"a": 6.952, "b": 8.376, "c": 10.713, "alpha": 73.92, "beta": 80.55, "gamma": 93.67}, "sites": [["Mn", "1a", 0, 0, 0], ["Mn", "1a", 0.0279, 0.9086, 0.4363], ["Mn", "1a", 0.0575, 0.5211, 0.467], ["Mn", "1a", 0.0637, 0.419, 0.9186], ["Mn", "1a", 0.4546, 0.4482, 0.2683], ["Mn", "1a", 0.6235, 0.9776, 0.6415], ["P", "1a", 0.159, 0.6582, 0.1034], ["P", "1a", 0.1788, 0.1947, 0.172], ["P", "1a", 0.2647, 0.189, 0.557], ["P", "1a", 0.2735, 0.6966, 0.6504], ["P", "1a", 0.8049, 0.7195, 0.2595], ["P", "1a", 0.822, 0.2457, 0.3538], ["P", "1a", 0.9064, 0.2403, 0.7321], ["P", "1a", 0.9143, 0.7606, 0.8016], ["O", "1a", 0.1097, 0.1705, 0.6892], ["O", "1a", 0.1415, 0.8015, 0.7292], ["O", "1a", 0.1627, 0.2184, 0.0247], ["O", "1a", 0.1716, 0.0143, 0.2432], ["O", "1a", 0.1804, 0.6988, 0.5255], ["O", "1a", 0.1852, 0.5531, 0.0083], ["O", "1a", 0.192, 0.0781, 0.4834], ["O", "1a", 0.2112, 0.8415, 0.0372], ["O", "1a", 0.2598, 0.594, 0.2236], ["O", "1a", 0.2673, 0.523, 0.7397], ["O", "1a", 0.2843, 0.3754, 0.4744], ["O", "1a", 0.3505, 0.3081, 0.1799], ["O", "1a", 0.4532, 0.145, 0.6049], ["O", "1a", 0.469, 0.8053, 0.6042], ["O", "1a", 0.6044, 0.6191, 0.306], ["O", "1a", 0.6346, 0.2915, 0.3063], ["O", "1a", 0.7408, 0.1183, 0.7278], ["O", "1a", 0.797, 0.0643, 0.441], ["O", "1a", 0.8045, 0.8169, 0.6854], ["O", "1a", 0.8079, 0.8975, 0.1804], ["O", "1a", 0.8777, 0.5712, 0.8644], ["O", "1a", 0.8816, 0.8574, 0.8991], ["O", "1a", 0.9008, 0.3641, 0.4214], ["O", "1a", 0.9113, 0.4178, 0.6516], ["O", "1a", 0.9111, 0.707, 0.3793], ["O", "1a", 0.9154, 0.2325, 0.8776], ["O", "1a", 0.9281, 0.6216, 0.1697], ["O", "1a", 0.9773, 0.2628, 0.2227]], "relaxed_in": "r²SCAN+U (U = 1.7 eV on Mn)", "starting_structure": "a calculated one from the Materials Project"}, "values": {"gap_slope_with_pressure_meV_per_GPa": 2.6, "gap_slope_with_log_volume_eV": -0.06, "least_direct_gap_slope_with_log_volume_eV": 0.12, "log_moment_slope_with_log_volume": 0.01, "hydrostatic_bulk_modulus_GPa": 22.2}, "ground_state": {"method": "r²SCAN+U", "program": "dft", "energy_above_hull_meV_per_atom": 51, "band_gap_eV": 0.51, "magnetic_order": "ferromagnetic"}, "notes_on_the_results": {"notes": ["With 2% less and more volume (steps of 0.02 in ln V), and the shape and atoms relaxed, in the same magnetic order, the pressure changes by +0.42 and −0.46 GPa, which is a bulk modulus of 22.2 GPa. Each 1% of volume changes a by 0.35%, b by 0.16% and c by 0.31%, and the angles too.", "The r²SCAN+U gap changes by +3 meV when squeezed and by +1 meV when stretched, so dE/d ln V is −0.06 eV and dE/dP is 2.6 meV per GPa. The two sides differ, so that slope is rough.", "The least direct gap changes by 0 meV when squeezed and by +5 meV when stretched, so its dE/d ln V is 0.12 eV and its dE/dP is −5.2 meV per GPa. The two sides differ, so that slope is rough.", "The integral of the spin density's size, which is 0.64 μB per atom, changes by −0.01% when squeezed and by +0.03% when stretched, so d ln m/d ln V is 0.01. The net moment doesn't change.", "A slope of under 1 eV in the volume is within the method's error, so even its sign is unsure.", "The remaining notes are on the crystal's structure and ground state.", "The crystal's relaxation began in space group P1 with 21 atoms in the primitive cell, and didn't keep that symmetry.", "Another structure of this formula, one from the Materials Project in space group P2_1/c, lies 27 meV per atom below the crystal."]}, "run_times": {"this_property": ["r²SCAN+U relaxation in a fixed cell, 11 runs (84 atoms, 36 k-points, spin-polarised): from 4.5 min (1 step) to 15 min (9 steps) on 16 vCPUs (AMD EPYC), summing to 2.0 h.", "r²SCAN+U single point, 3 runs (42 atoms, spin-polarised): from 91 s (80 k-points) to 1.9 min (72 k-points) on 16 vCPUs (AMD EPYC), summing to 5.1 min.", "r²SCAN+U single point with band energies, 3 runs (42 atoms, spin-polarised): from 2.1 min (72 k-points, bands at 41 k-points) to 3.6 min (80 k-points, bands at 65 k-points) on 16 vCPUs (AMD EPYC), summing to 9.1 min.", "Together these used 36 vCPU-hours."]}}